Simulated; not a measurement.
{"formula": "K3P6N11", "space_group": "P4_132", "property": "doping limits", "method": {"name": "r²SCAN supercells of the charged native defects, at one k-point, corrected for their size, and set against HSE06's band edges", "program": "VASP 6.6.1, with our DFT code for the band edges and the permittivity, and pydefect 0.10.1 for the correction", "known_error": "Where two crystals' limits differed by 0.75 eV or more, the one with the lower value had reached the higher measured carrier density in 26 of 26 p-type pairs, mostly against three oxides, and 36 of 47 n-type ones, and in wide gaps the limits can be too hopeful by 0.7 eV or more."}, "notes": ["A limit is the Fermi level at which the first of these native defects costs nothing, and says nothing of whether a dopant dissolves or is shallow.", "The remaining notes are on the crystal's structure and ground state.", "The gap in r²SCAN is typically 20 to 30% too narrow, by our tests."], "values": {"host_band_gap_eV": 5.39, "p_type_limit_above_valence_band_eV": 1.35, "n_type_limit_below_conduction_band_eV": 1.64, "growth_for_these_limits": "the one that needs the least gas"}, "structure": {"cell": {"a": 10.409}, "sites": [["K", "4a", 0.375, 0.375, 0.375], ["K", "8c", 0.7506, 0.7506, 0.7506], ["P", "24e", 0.0334, 0.8221, 0.5516], ["N", "8c", 0.2037, 0.2037, 0.2037], ["N", "12d", 0.125, 0.1976, 0.4476], ["N", "24e", 0.0139, 0.3556, 0.2791]], "relaxed_in": "r²SCAN", "starting_structure": "a calculated one from the Materials Project"}, "ground_state": {"method": "r²SCAN", "program": "our DFT code", "energy_above_hull_meV_per_atom": 0, "magnetic_order": "none"}, "notes_on_the_results": {"notes": ["The limits are from vacancies of K, P and N; interstitial K, P and N; the antisites N on K and K on N. Net charges are in brackets, with any spin. With its electrons paired, each is taken at its usual charges, or, if it has none, at growing charges of both signs, up to one that is too great for it, and beyond 4 only as far as its ions' full charges lead. Unpaired electrons are tried where one of those states has a level for them. A listed state needn't be the defect's stable one anywhere in the gap, and at a high charge may include carriers that the host traps beside it. The supercell has 80 atoms, and its images lie 10.4 Å apart. There, at one mean-value k-point, away from Γ, VASP relaxed 87 defect structures with PBEsol, and then, with r²SCAN, each defect's best at each charge that it held. A relaxation stops, often at its first step in the second functional, once it is predicted to gain under 4 meV more in the first or 8 meV in the second, and that gain is counted. One that runs out of steps may have up to 50 meV left. The size correction (after Kumagai and Oba) uses a static permittivity of 8.5.", "Aligned by the mean electrostatic potential, HSE06's valence-band top lies 0.64 eV below r²SCAN's, and its conduction-band bottom 0.17 eV above r²SCAN's, whose gap is 4.58 eV with the supercell's settings. The chemical potentials are bounded by the crystal's competing phases, calculated in our DFT code with r²SCAN at 0 K, and by N₂ at 1000 K and 1 bar, with free energies from CODATA and the NIST-JANAF tables. Any lower form of its own formula is ignored.", "p-type limit: 1.35 eV, counted from the valence-band top into the gap. With the Fermi level there, interstitial K (+) costs nothing. This is with chemical potentials, counted from the elements at 0 K, of −0.93 eV for K, −0.33 eV for P and −0.96 eV for N, in equilibrium with solid K₃P₇ (structure by analogy) and solid K₂P₃ from the Materials Project. By these energies the crystal can't form from N₂ at 1000 K and 1 bar (−1.03 eV for N), so the growth that needs the least of that gas is taken, whether or not it is the best. For p-type doping it is usually the worst. The limit depends on how stable solid K₃P₇ really is, for which only a predicted structure was used.", "In that growth, with the Fermi level at the valence-band top, the formation energies, in the order in which the donors would pin it, are −1.35 eV for interstitial K (+), −1.30 eV for K on N (2+), −0.39 eV for the N vacancy (+), −0.31 eV for the N vacancy (3+), −0.15 eV for interstitial P (3+), 0.06 eV for interstitial P (2+, spin 1/2), 0.28 eV for the N vacancy (2+, spin 1/2), 2.99 eV for interstitial N (3+), 2.17 eV for interstitial N (2+, spin 1/2), 1.21 eV for K on N (+, spin 1/2), 5.27 eV for N on K (2+, spin 1), 2.64 eV for interstitial N (+) and 4.97 eV for N on K (+, spin 1/2). Where a defect costs more at a greater charge, by these energies it never takes that charge with the Fermi level in the gap. For K on N (4+) there is only a rough estimate from PBEsol, by which it would pin the Fermi level later. Interstitial K (+) has 3 N at 2.64 Å and 2 K at 2.86 Å.", "n-type limit: 1.64 eV, counted from the conduction-band bottom into the gap. With the Fermi level there, the K vacancy (−) costs nothing. This is in the same growth. The limit depends on how stable solid K₃P₇ really is, for which only a predicted structure was used.", "In that growth, with the Fermi level at the conduction-band bottom, the formation energies, in the order in which the acceptors would pin it, are −1.64 eV for the K vacancy (−), −3.88 eV for interstitial N (3−), −2.44 eV for N on K (4−), −0.95 eV for the N vacancy (2−, spin 1/2), −1.24 eV for the N vacancy (3−), −1.19 eV for N on K (3−, spin 1/2), −0.55 eV for the N vacancy (4−, spin 1/2), −0.55 eV for the P vacancy (5−), 0.04 eV for the N vacancy (−), 0.43 eV for the P vacancy (4−, spin 1/2), 0.46 eV for K on N (3−, spin 1/2), 0.36 eV for interstitial N (2−, spin 1/2), 1.20 eV for K on N (4−), 0.97 eV for N on K (2−), 1.43 eV for K on N (2−), 2.15 eV for interstitial N (−), 2.88 eV for K on N (−, spin 1/2) and 3.60 eV for N on K (−, spin 1/2). Where a defect costs more at a greater charge, by these energies it never takes that charge with the Fermi level in the gap. Around the K vacancy (−), its 8 nearest N (at first 3.09 to 3.28 Å away) move about 0.05 Å outwards, and its 6 nearest P (at first 3.64 Å away) move by under 0.05 Å on average.", "HSE06 often falls short in a gap this wide. DD-RSH-CAM, a hybrid whose exact exchange follows the crystal's screening in r²SCAN, puts the band edges 6.9 eV apart, by our DFT code and without spin–orbit coupling. With its edges in place of HSE06's, the same defects would give a p-type limit of 2.38 eV and an n-type limit of 2.16 eV. In our tests on four oxides and nitrides, published n-type limits lay within about 0.2 eV of DD-RSH-CAM's, and three p-type ones between the two hybrids'.", "Interstitial P (5+), interstitial P (4+), N on K (4+) and N on K (3+) are left out, since each doesn't hold that charge here, and takes electrons from the valence band or from distant atoms. Whether a defect holds a charge was tested only in PBEsol or r²SCAN, so a state that is left out might be held with the Fermi level between r²SCAN's band edge and HSE06's. A hole or an electron in a wide orbital that is made of a band's own states is taken to move with that band's edge from r²SCAN to HSE06. The formation energies above include that change, which is 0.64 eV for N on K (2+, spin 1) and 0.64 eV for interstitial N (2−, spin 1/2)."]}, "run_times": {"this_property": ["Our DFT code, r²SCAN single point (80 atoms, 3×3×3 k-mesh): 14 s on 16 vCPUs (Intel Xeon).", "Our DFT code, HSE06 single point (80 atoms, 4 k-points): 1.7 min on 32 vCPUs (Intel Xeon).", "Our DFT code, r²SCAN single point with band energies (80 atoms, 3×3×3 k-mesh, bands at 4 k-points): 13 s on 16 vCPUs (AMD EPYC).", "Our DFT code, r²SCAN DFPT Γ-point phonons, permittivity and Born charges with their ground state (80 atoms, 3×3×3 k-mesh, further k-points of its own for the field's response): 4.7 min on 16 vCPUs (AMD EPYC).", "pydefect, finite-size charge corrections, 119 runs: 2 to 4 s each on 4 vCPUs, summing to 4.7 min.", "Our DFT code, r²SCAN DFPT permittivity and Born charges with their ground state (80 atoms, 3×3×3 k-mesh, further k-points of its own for the field's response): 56 s on 16 vCPUs (AMD EPYC).", "Our DFT code, RPA@r²SCAN dielectric matrix at one q-point with its ground state (80 atoms, 1 k-point, 4,705 empty bands, 100 eV screening cutoff): 27 min on 16 vCPUs (Intel Xeon).", "Our DFT code, DD-RSH-CAM single point (80 atoms, 4 k-points): 2.5 min on 32 vCPUs (AMD EPYC).", "Its runs, timed or not, include those on the perfect crystal, and any on an element, but not those behind its hull of competing phases."]}}